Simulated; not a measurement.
{"material": "amorphous SiO₂/largely crystalline HfO₂ with an oxide layer of 75% Zr and 25% Nb", "family": "dipole layers between amorphous silica and largely crystalline hafnia", "design": {"dopant": "Nb", "codopant": "Zr", "share": 75}, "added_cations_1e14_per_cm2": {"Nb": 1.81, "Zr": 5.44}, "method": "Learned potentials made this structure. NEP89 quenched the two films, and PET-MAD relaxed them, and then, with every mass set to 25 u, melted the middle of the stack at 5000 K, held it at 3200 K for 4.5 ps, cooled it to 1400 K in 9 ps and then to 100 K, and relaxed it. r²SCAN at 500 eV (PAW, Γ point, dipole correction) then relaxed it for up to 12 steps, towards 0.12 eV/Å. Atoms tagged 0 stayed where the potentials put them, and those tagged 2 moved as one body. The undoped stacks' and crystalline oxides' values were calculated beforehand in the DFT code, with the same PAW files. A threshold shift is the vacuum step of a blank, which is the same stack with a layer of HfO₂, less this stack's.", "check_against_measurements": "This method missed its check: for six elements, differences between mean shifts were 0.32 V off, where 0.25 was allowed and predicting no change gives 0.44. That supports a large change's direction, and not its size. The other quantities are unchecked. No measured shift was compared for Nb. No measured shift was compared for Zr.", "limits": "There is no silicon channel, gate metal or fixed charge, and the layer was put at the interface by hand. The potentials have no explicit long-range electrostatics. PET-MAD's energies favour large dipoles more than r²SCAN's do, so it probably exaggerates differences between layers. The slab's free faces can set its gap. The melt's height is fixed by an assumed volume for each oxide, which the added thickness mostly repeats.", "note": "This is one small glass. Its step scatters from glass to glass by 0.6 to 1.2 V, depending on the layer, so only the mean of many is a prediction. A state's shares are as the DFT code divides it among the atoms, and another division would give other shares.", "zero_of_the_shifts": "The blank only adds HfO₂ to HfO₂, which should shift nothing, yet its vacuum step lies 0.26 ± 0.05 V from that of the stack with no layer, for an unknown cause. So the zero of these shifts is unsure by about that much, and those from the blank were mostly more negative than the measured ones. This layer's mean shift is negative from the blank and positive from the stack with no layer, so the calculation doesn't show which way it moves a threshold.", "threshold_shift_of_all_cells_V": {"mean": -0.087, "standard_error": 0.065, "cells": 128, "mean_from_the_stack_with_no_layer": 0.178}, "r2SCAN": {"vacuum_step_hafnia_less_silica_eV": -0.569, "slab_gap_eV": 2.964, "highest_filled_state_shares": {"O": 0.95, "Si": 0.0, "Hf": 0.05, "Zr": 0.0, "Nb": 0.0}, "lowest_empty_state_shares": {"O": 0.31, "Si": 0.01, "Hf": 0.02, "Zr": 0.02, "Nb": 0.64}, "threshold_shift_V": -0.438, "largest_force_left_eV_per_angstrom": 0.28, "dopants": {"Nb": {"effective_coordination_number": 4.64, "oxygen_bond_angstrom": 1.925, "share_of_its_oxygens_on_Si": 0.22, "share_of_its_oxygens_on_Hf": 0.56}, "Zr": {"effective_coordination_number": 5.3, "oxygen_bond_angstrom": 2.073, "share_of_its_oxygens_on_Si": 0.36, "share_of_its_oxygens_on_Hf": 0.6}}, "Si_O_Si_bridges": 41, "oxygens_on_one_Si": 14, "O_O_bonds": 0}, "structure_from_the_learned_potentials": {"cell_angstrom": [10.5, 10.5, 29.0], "elements": "O Si O Si O O O O O O Si O Si O O O O Si O Si O O O Si O O Si O O O O Si Si Si O O Si O Si O O O O O O O Si Si Si O Si O Si Si O Si O O O O Si O Si Si O O O O O O Si O O Hf O O Hf Hf Hf Hf O Hf O O Hf O Hf Hf Hf Hf O Hf O O O Hf O O Hf Hf O O O O O O O O O O O Hf Hf O O O O O Hf O Hf Hf O Hf Hf O O O Hf O O O O O O O Hf O O O O O O O Zr Zr O O O Nb O Zr O O O O O Nb Zr O O O O O O O Zr O Zr", "tags": "0111001110100100101001000110011000001110001100011101000001111011111110112112122221121222211112211221122221221212112122212112111222211211111212111111111111111111111111111", "positions_angstrom": [[3.092, 1.121, 7.52], [1.878, 6.397, 11.069], [5.341, 6.245, 9.673], [6.546, 9.32, 12.345], [2.183, 6.984, 5.728], [3.866, 6.94, 7.769], [1.912, 2.066, 9.696], [0.452, 5.941, 10.415], [2.666, 0.312, 11.58], [9.058, 6.115, 8.438], [1.678, 9.65, 10.882], [5.565, 9.463, 7.361], [1.804, 0.98, 8.485], [0.338, 2.585, 12.591], [3.583, 2.873, 5.706], [0.832, 9.074, 6.367], [7.044, 1.552, 9.868], [8.568, 6.41, 6.927], [1.794, 10.019, 9.292], [7.041, 9.083, 7.923], [3.903, 4.361, 8.003], [0.258, 9.964, 11.583], [1.005, 6.893, 8.04], [4.42, 4.039, 6.488], [9.868, 6.897, 6.038], [5.738, 7.982, 11.807], [5.847, 1.43, 10.954], [9.535, 0.22, 5.359], [8.294, 2.97, 7.988], [8.118, 9.117, 11.92], [5.772, 10.429, 11.494], [8.001, 0.454, 5.892], [0.483, 0.132, 6.094], [3.167, 1.306, 5.915], [6.786, 10.088, 5.154], [8.024, 4.979, 6.305], [3.076, 4.359, 12.931], [9.668, 7.093, 12.455], [9.376, 2.96, 12.085], [7.524, 7.674, 7.169], [7.779, 2.079, 5.713], [0.487, 0.898, 7.54], [6.751, 8.642, 9.452], [8.72, 4.332, 12.756], [7.997, 10.326, 7.421], [5.934, 3.531, 6.695], [3.774, 6.914, 6.125], [7.882, 2.948, 9.613], [2.93, 1.828, 10.965], [2.049, 8.034, 11.094], [7.532, 3.424, 6.637], [4.608, 4.831, 12.699], [3.947, 5.738, 8.876], [5.308, 9.598, 5.764], [4.627, 8.132, 5.413], [0.841, 7.464, 6.516], [4.285, 0.281, 5.347], [6.905, 3.986, 10.447], [6.613, 9.857, 13.906], [2.262, 0.89, 16.795], [8.858, 7.834, 11.25], [4.343, 5.45, 5.661], [10.334, 6.755, 9.173], [6.272, 7.355, 10.369], [9.274, 3.007, 10.449], [2.084, 5.58, 12.452], [2.879, 2.995, 12.075], [2.901, 5.694, 10.045], [8.38, 5.268, 15.863], [1.712, 0.873, 5.282], [5.832, 4.356, 18.356], [4.428, 1.844, 10.32], [3.689, 3.047, 21.84], [10.052, 4.957, 16.9], [0.615, 7.448, 19.83], [8.89, 8.293, 23.794], [2.655, 0.335, 18.668], [10.187, 3.042, 23.422], [2.275, 8.295, 22.321], [4.939, 3.043, 23.424], [6.41, 10.043, 22.032], [7.671, 7.629, 18.4], [8.094, 8.414, 20.153], [8.939, 6.542, 21.836], [2.662, 10.176, 15.155], [8.889, 1.295, 23.794], [10.186, 6.542, 23.422], [10.188, 10.042, 23.423], [7.524, 1.292, 22.318], [8.022, 9.501, 15.728], [3.361, 8.987, 18.598], [2.929, 3.477, 19.485], [6.441, 5.884, 18.131], [8.939, 10.041, 21.837], [3.641, 8.295, 23.797], [10.097, 5.774, 20.085], [0.886, 9.764, 18.94], [3.64, 4.799, 23.798], [2.274, 4.796, 22.322], [6.31, 0.67, 18.341], [7.024, 5.954, 13.76], [0.831, 4.793, 23.844], [3.64, 1.296, 23.797], [8.89, 4.794, 23.795], [1.162, 6.544, 22.033], [2.516, 6.705, 14.882], [8.94, 3.043, 21.836], [6.083, 8.292, 23.842], [2.799, 4.038, 14.562], [6.412, 3.042, 22.033], [1.457, 8.99, 13.916], [4.938, 10.042, 23.423], [5.983, 1.421, 14.418], [9.261, 7.762, 14.986], [6.082, 1.292, 23.845], [4.221, 9.216, 15.866], [1.161, 3.043, 22.035], [1.161, 10.045, 22.034], [7.525, 4.792, 22.319], [7.458, 1.088, 19.979], [2.274, 1.294, 22.323], [1.691, 7.862, 18.279], [6.768, 0.67, 16.264], [7.524, 8.293, 22.319], [9.508, 10.058, 19.653], [1.689, 4.809, 20.195], [6.026, 9.195, 18.474], [3.689, 10.044, 21.839], [4.938, 6.542, 23.422], [6.41, 6.542, 22.032], [3.69, 6.546, 21.838], [8.166, 4.832, 20.297], [0.123, 5.619, 14.689], [0.832, 8.293, 23.846], [6.976, 3.156, 18.361], [2.288, 1.652, 20.096], [8.592, 2.934, 19.668], [5.055, 4.177, 16.894], [10.03, 4.098, 18.736], [0.832, 1.292, 23.846], [4.835, 6.45, 15.738], [6.082, 4.792, 23.844], [3.412, 6.654, 17.915], [9.386, 10.479, 14.806], [6.492, 4.282, 12.431], [3.188, 5.406, 16.36], [9.289, 6.481, 18.291], [4.756, 4.223, 19.525], [8.573, 1.645, 12.667], [0.946, 7.577, 15.017], [1.402, 8.796, 16.431], [6.394, 5.222, 15.643], [1.439, 1.13, 14.369], [9.739, 8.105, 9.907], [7.702, 6.718, 10.858], [2.483, 3.671, 17.472], [6.921, 7.862, 16.45], [8.98, 6.095, 13.927], [4.852, 8.028, 17.204], [4.502, 1.257, 18.563], [8.642, 9.51, 17.773], [6.352, 3.452, 14.549], [4.128, 1.119, 14.657], [9.91, 1.44, 19.507], [1.112, 6.244, 16.975], [5.985, 2.246, 12.389], [1.764, 2.589, 15.68], [0.015, 3.202, 16.082], [10.322, 0.628, 13.16]]}, "structure_after_r2SCAN": {"cell_angstrom": [10.5, 10.5, 29.0], "elements": "O Si O Si O O O O O O Si O Si O O O O Si O Si O O O Si O O Si O O O O Si Si Si O O Si O Si O O O O O O O Si Si Si O Si O Si Si O Si O O O O Si O Si Si O O O O O O Si O O Hf O O Hf Hf Hf Hf O Hf O O Hf O Hf Hf Hf Hf O Hf O O O Hf O O Hf Hf O O O O O O O O O O O Hf Hf O O O O O Hf O Hf Hf O Hf Hf O O O Hf O O O O O O O Hf O O O O O O O Zr Zr O O O Nb O Zr O O O O O Nb Zr O O O O O O O Zr O Zr", "tags": "0111001110100100101001000110011000001110001100011101000001111011111110112112122221121222211112211221122221221212112122212112111222211211111212111111111111111111111111111", "positions_angstrom": [[3.092, 1.121, 7.52], [1.873, 6.358, 11.028], [5.315, 6.282, 9.704], [6.66, 9.3, 12.369], [2.183, 6.984, 5.728], [3.866, 6.94, 7.769], [1.855, 2.061, 9.695], [0.452, 5.884, 10.375], [2.524, 0.304, 11.629], [9.058, 6.115, 8.438], [1.647, 9.591, 10.834], [5.565, 9.463, 7.361], [1.804, 0.98, 8.485], [0.286, 2.356, 12.432], [3.583, 2.873, 5.706], [0.832, 9.074, 6.367], [6.844, 1.575, 9.686], [8.568, 6.41, 6.927], [1.836, 10.01, 9.27], [7.041, 9.083, 7.923], [3.903, 4.361, 8.003], [0.215, 9.837, 11.522], [1.005, 6.893, 8.04], [4.42, 4.039, 6.488], [9.868, 6.897, 6.038], [5.748, 8.049, 11.788], [5.807, 1.446, 10.91], [9.535, 0.22, 5.359], [8.294, 2.97, 7.988], [8.173, 9.116, 11.809], [5.942, 10.552, 11.681], [8.001, 0.454, 5.892], [0.483, 0.132, 6.094], [3.167, 1.306, 5.915], [6.786, 10.088, 5.154], [8.024, 4.979, 6.305], [3.142, 4.381, 12.859], [9.768, 7.073, 12.366], [9.277, 2.759, 12.139], [7.524, 7.674, 7.169], [7.779, 2.079, 5.713], [0.487, 0.898, 7.54], [6.748, 8.672, 9.45], [8.797, 4.259, 12.639], [7.997, 10.326, 7.421], [5.934, 3.531, 6.695], [3.774, 6.914, 6.125], [7.808, 2.896, 9.563], [2.846, 1.805, 10.977], [2.066, 7.992, 11.022], [7.532, 3.424, 6.637], [4.656, 4.882, 12.582], [3.947, 5.738, 8.876], [5.308, 9.598, 5.764], [4.627, 8.132, 5.413], [0.841, 7.464, 6.516], [4.285, 0.281, 5.347], [6.982, 4.108, 10.258], [6.874, 9.685, 13.922], [2.66, 0.86, 16.5], [8.903, 7.817, 11.214], [4.343, 5.45, 5.661], [10.342, 6.727, 9.154], [6.271, 7.398, 10.364], [9.075, 2.645, 10.526], [2.104, 5.572, 12.41], [2.87, 3.028, 12.01], [2.887, 5.636, 10.016], [8.56, 5.224, 15.686], [1.712, 0.873, 5.282], [6.023, 4.326, 18.09], [4.329, 1.661, 10.337], [3.798, 3.006, 21.555], [10.237, 4.912, 16.727], [0.588, 7.606, 19.607], [8.998, 8.252, 23.51], [2.96, 0.294, 18.403], [10.295, 3.001, 23.138], [2.384, 8.254, 22.037], [5.047, 3.002, 23.139], [6.518, 10.002, 21.747], [7.887, 7.571, 18.169], [8.218, 8.327, 19.925], [9.047, 6.501, 21.552], [3.164, 10.356, 14.75], [8.998, 1.254, 23.509], [10.295, 6.501, 23.137], [10.296, 10.001, 23.138], [7.632, 1.252, 22.034], [8.212, 9.456, 15.598], [3.626, 8.935, 18.479], [3.173, 3.422, 19.305], [6.614, 5.864, 17.86], [9.047, 10.0, 21.552], [3.749, 8.255, 23.513], [10.248, 5.746, 19.869], [1.218, 9.782, 18.682], [3.748, 4.758, 23.514], [2.382, 4.755, 22.038], [6.517, 0.796, 18.094], [7.217, 6.037, 13.606], [0.939, 4.752, 23.56], [3.748, 1.255, 23.512], [8.998, 4.753, 23.51], [1.27, 6.504, 21.749], [2.612, 6.728, 14.718], [9.048, 3.002, 21.551], [6.192, 8.251, 23.558], [2.914, 4.029, 14.468], [6.52, 3.001, 21.749], [1.672, 9.135, 13.766], [5.046, 10.001, 23.139], [6.552, 1.567, 14.132], [9.538, 7.674, 14.884], [6.191, 1.251, 23.56], [4.378, 9.219, 15.767], [1.269, 3.002, 21.75], [1.27, 10.004, 21.75], [7.633, 4.752, 22.034], [7.456, 1.229, 19.798], [2.382, 1.253, 22.038], [1.91, 7.838, 18.124], [7.162, 0.761, 16.053], [7.632, 8.252, 22.035], [9.846, 9.8, 19.456], [1.907, 4.81, 19.929], [6.315, 9.292, 18.133], [3.798, 10.003, 21.554], [5.046, 6.501, 23.138], [6.518, 6.501, 21.747], [3.798, 6.505, 21.554], [8.329, 4.793, 20.02], [0.312, 5.486, 14.584], [0.94, 8.252, 23.562], [7.203, 3.162, 18.038], [2.451, 1.594, 19.807], [8.785, 2.865, 19.418], [5.22, 4.196, 16.644], [10.263, 4.032, 18.577], [0.94, 1.251, 23.562], [4.944, 6.512, 15.534], [6.191, 4.751, 23.56], [3.624, 6.638, 17.762], [9.729, 10.324, 14.787], [6.576, 4.482, 12.234], [3.333, 5.434, 16.187], [9.459, 6.378, 18.081], [4.997, 4.189, 19.295], [8.471, 1.605, 13.032], [1.109, 7.716, 14.887], [1.568, 8.757, 16.339], [6.556, 5.36, 15.482], [1.741, 1.232, 14.188], [9.753, 8.08, 9.853], [7.69, 6.724, 10.849], [2.675, 3.666, 17.304], [7.122, 7.761, 16.212], [9.204, 5.965, 13.828], [5.056, 8.025, 17.057], [4.711, 1.369, 18.325], [8.991, 9.284, 17.577], [6.57, 3.563, 14.352], [4.64, 1.029, 14.215], [9.939, 1.215, 19.251], [1.309, 6.181, 16.878], [6.113, 2.461, 12.146], [1.907, 2.589, 15.641], [0.12, 3.087, 16.003], [10.633, 0.472, 13.181]]}, "run_times": ["melt and quench of 2 cells with the learned potential PET-MAD, 64 runs (169 atoms): 2,537 to 5,374 s each on 4 vCPUs (AMD EPYC, Intel Xeon).", "r²SCAN relaxation, 128 runs (169 atoms): 93 to 1,081 s each on 16 vCPUs (AMD EPYC, Intel Xeon).", "HSE06 single point, 4 runs (169 atoms): 486 to 819 s each on 16 vCPUs (AMD EPYC, Intel Xeon)."]}